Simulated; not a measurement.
{"formula": "Ga2AlAsTe3", "space_group": "Cm", "property": "large polarons", "method": {"name": "r²SCAN+rVV10, by Fröhlich's model and Feynman's solution of it, from the band masses, the Born charges and the vibrations at Γ, with the response to a field in r²SCAN", "program": "dft", "known_error": "In our tests on six simple semiconductors and halides, the electrons' coupling lay within 20% of the value that follows from measurements in five (listed by Devreese, arXiv:cond-mat/0004497) and was half of it in CuCl (whose measured phonon we took from memory), and holes, edges of d or f bands and compounds of Pb, Bi or Po weren't tested."}, "notes": ["Spin–orbit coupling is left out. Where an edge is made of the levels of As or Te, other than s levels, it can change that carrier's mass severalfold, and the other values change with the mass.", "Masses are in electron masses, at the polar phonons' energy from each band edge, and α is the Fröhlich coupling. The model leaves out short-range forces, which can trap a carrier whatever its α.", "Here k is in the reciprocal vectors of the cell that is given."], "caution": "Some of these results are doubtful; see the notes after them.", "structure": {"cell": {"a": 13.682, "b": 4.105, "c": 7.17, "beta": 99.07}, "sites": [["Ga", "2a", 0, 0, 0], ["Ga", "2a", 0.2523, 0, 0.7583], ["Al", "2a", 0.4989, 0, 0.5317], ["As", "2a", 0.0681, 0, 0.7024], ["Te", "2a", 0.311, 0, 0.4396], ["Te", "2a", 0.5772, 0, 0.2088], ["Te", "2a", 0.8075, 0, 0.9878]], "relaxed_in": "r²SCAN+rVV10", "starting_structure": "a calculated one, made by putting other elements into a structure from the Materials Project or the Crystallography Open Database and relaxing it with the learned potential PET-OMat"}, "values": {"electron_frohlich_coupling": null, "electron_polaron_binding_meV": null, "electron_polaron_mass_m_e": null, "hole_frohlich_coupling": 0.394, "hole_polaron_binding_meV": 10, "hole_polaron_mass_m_e": 0.5, "mean_longitudinal_polar_phonon_meV": 25}, "ground_state": {"method": "r²SCAN+rVV10", "program": "dft", "energy_above_hull_meV_per_atom": 23, "magnetic_order": "none"}, "notes_on_the_results": {"notes": ["ε∞ is 9.80 and ε₀ is 12.4, and 1/ε∞ − 1/ε₀, as a mean over directions, is 0.0213. The longitudinal polar modes that screen most lie between 12 and 46 meV. One mean stands for them only roughly.", "Electrons, at Γ: the conductivity mass is 0.15, and α uses ⟨√m⟩² = 0.15. Summed over the polar modes, α is 0.20, and with a mean phonon of 25 meV the length √(ħ/2mω) is 32.1 Å. The polaron is bound by 5.0 meV, and its mass is 0.16. None of these numbers for the electrons counts as a value, since in r²SCAN+rVV10 another valley at the zone-boundary point k = (0.5, 0.5, −0.5), or a flat stretch of the band, lies within 0.05 eV of their edge, and the model leaves that out.", "Holes, at Γ: the conductivity mass is 0.44, and α uses ⟨√m⟩² = 0.66. Summed over the polar modes, α is 0.39, and with a mean phonon of 26 meV the length √(ħ/2mω) is 15.0 Å. The polaron is bound by 10.2 meV, and its mass is 0.50. With the band's anisotropy, the coupling adds to the polaron's mass, to first order, as α = 0.69 would in a round band. By direction and band, the masses run from about 0.13 to 20 or more, so one mass stands for them only roughly.", "Each band within 0.12 eV of an edge is calculated out to 0.4 Å⁻¹ from it, and interpolated smoothly between the calculated directions. The conductivity mass is from the carriers' mean squared speed in those bands, by Boltzmann's weights. Their kT is set to two fifths of the phonons' energy, so that a parabolic band's current would be carried at that energy.", "For the coupling and the range of masses, a band is taken as a parabola in each direction, which understates α and the polaron's mass where it flattens further out. Where it doesn't reach the phonons' energy, the parabola is fitted where it comes nearest to that, and is rough. In the coupling, a split-off band counts by its Boltzmann factor at 300 K, or is left out if it's over 0.04 eV away and flat in some direction. A polaron's mass is the conductivity mass times the factor that Feynman's whole solution gives for the ellipsoid that best fits its band.", "With so narrow a calculated gap, ε∞ and a light band's mass can be far off, and the polarons' values with them.", "The remaining notes are on the crystal's structure and ground state.", "In r²SCAN+rVV10, a gap as narrow as this crystal's is often half the real one, or less."]}, "run_times": {"this_property": ["r²SCAN+rVV10 finite-difference Γ-point phonons with their ground state (7 atoms, 192 k-points): 3.7 min on 16 vCPUs (Intel Xeon).", "r²SCAN DFPT permittivity and Born charges with their ground state (7 atoms, 192 k-points, further k-points of its own for the field's response): 2.4 min on 16 vCPUs (AMD EPYC).", "r²SCAN+rVV10 single point with band energies (7 atoms, 128 k-points, bands at 105 k-points): 9 s on 16 vCPUs (AMD EPYC).", "r²SCAN+rVV10 single point with band energies, 4 runs (7 atoms, 128 k-points): from 19 s (bands at 10 k-points) to 25 s (bands at 22 k-points) on 4 vCPUs (Intel Xeon), summing to 85 s.", "r²SCAN+rVV10 single point with band energies, 10 runs (7 atoms, 128 k-points): from 13 s (bands at 10 k-points) to 39 s (bands at 169 k-points) on 4 vCPUs (Intel Xeon), summing to 4.0 min.", "Together these used 2.0 vCPU-hours."]}}